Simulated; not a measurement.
{"formula": "TiNi", "space_group": "Pm-3m", "property": "relaxed structure and ground state", "method": {"name": "RPBE", "program": "dft", "in_general": "The crystal is relaxed with density functional theory in a plane-wave PAW code, using RPBE, a GGA functional, with spin. DFT starts from a learned potential's guess (PET-MAD or PET-OMat) where that lies near the starting structure, and from the starting structure too where the guess goes far. A few collinear magnetic orders are tried wherever a moment survives, and the relaxation keeps the starting symmetry unless such an order lowers it. All this is at 0 K, for perfectly ordered crystals, without zero-point energy, spin–orbit coupling, a Hubbard U or long-range dispersion forces."}, "structure": {"cell": {"a": 3.038}, "sites": [["Ti", "1a", 0, 0, 0], ["Ni", "1b", 0.5, 0.5, 0.5]], "relaxed_in": "RPBE", "starting_structure": "a calculated one from the Materials Project", "before_relaxation": {"space_group": "Pm-3m", "cell": {"a": 2.988}, "sites": [["Ti", "1a", 0, 0, 0], ["Ni", "1b", 0.5, 0.5, 0.5]]}}, "values": {"volume_Å3_per_atom": 14.01, "density_g_per_cm3": 6.31, "formation_energy_eV_per_atom": -0.349, "band_gap_eV": 0.0, "magnetic_order": "none"}, "notes_on_the_results": {"notes": ["Relaxed TiNi: space group Pm-3m, 2 atoms in the primitive cell, 14.01 Å³ per atom, 6.31 g/cm³", "Neighbours: Ti has 8 Ni at 2.63 Å and 6 Ti at 3.04 Å. Ni has 8 Ti at 2.63 Å and 6 Ni at 3.04 Å.", "Formation energy: −0.349 eV per atom, from hcp Ti (space group P6_3/mmc) and ferromagnetic fcc Ni (space group Fm-3m).", "Magnetism: no moments. No lower state came from starting with parallel or opposed spins.", "Band gap (RPBE): none, so it is a metal. The density of states at the Fermi level, averaged over about 0.1 eV, is 1.41 per eV per atom."]}, "run_times": {"this_calculation": ["RPBE single point, 12 runs: from 1 s (2 atoms, 2,048 k-points, light settings) to 20 s (4 atoms, 1,024 k-points, spin-polarised, light settings) on 4 vCPUs, summing to 74 s.", "RPBE relaxation, 2 runs (2 atoms): 6 s (3,456 k-points, 6 steps) and 7 s (8,788 k-points, 3 steps) on 4 vCPUs (AMD EPYC).", "RPBE single point with band energies (2 atoms, 1,458 k-points, bands at 248 k-points): 4 s on 4 vCPUs (Intel Xeon).", "Together these used 6.1 vCPU-minutes."]}}